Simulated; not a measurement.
{"formula": "ScTiCu4", "space_group": "P4/mmm", "property": "surface energy and work function", "of": {"face": "(1 0 0)", "termination": "half a plane of ScCu2, with TiCu2 at 1.60 Å beneath it as cut"}, "method": {"name": "r²SCAN on a slab", "program": "dft", "known_error": "In our r²SCAN tests on four faces of Fe and Ni, work functions were 0.25 to 1.0 eV too low, and Fe's mean surface energy matched measurement; other magnets' are untested."}, "notes": ["The slab was started in the crystal's magnetic order, and no other was tried at the face.", "The surface stress is rough: in our test on one face of a metal, it went from 0.8 to 1.9 N/m with the mesh and the thickness.", "The moments are sizes, for each element's outermost atoms, however deep those lie. Each is within a sphere whose radius is about 0.4 of its atom's shortest bond, so a change in that bond at the face changes the value by that alone.", "The cut leaves half of one plane on each side, and a face that ends in a whole plane can have very different values.", "The slab is bare and stoichiometric. A learned potential (PET-OMat) chose its cut and starting positions, from which r²SCAN relaxed it. A reconstruction may have been missed, and no other thickness was tried.", "The remaining notes are on the crystal's structure and ground state.", "r²SCAN can give a metal moments that are too large, or that the real one lacks, and can choose the wrong order."], "caution": "The crystal's structure or ground state is in some doubt; see the notes after the results.", "values": {"surface_energy_J_per_m2": 2.21, "work_function_eV": 3.79, "tensile_surface_stress_averaged_over_directions_N_per_m": 1.2, "outer_atoms_move_out_from_slab_middle_A": {"Sc": 0.0, "Cu": -0.21}, "moment_within_spheres_of_topmost_atoms_μB": {"Ti": {"least": 0.37, "greatest": 1.01}}, "their_moment_within_spheres_in_the_crystal_μB": {"Ti": 0.37}}, "structure": {"cell": {"a": 3.196, "c": 8.204}, "sites": [["Sc", "1a", 0, 0, 0], ["Ti", "1d", 0.5, 0.5, 0.5], ["Cu", "2g", 0, 0, 0.3347], ["Cu", "2h", 0.5, 0.5, 0.184]], "relaxed_in": "r²SCAN", "starting_structure": "a calculated one from the Alexandria database", "slab": {"atoms": 48, "thickness_A": 12.8, "surface_cell": {"a": 3.2, "b": 16.41, "gamma": 90.0}}}, "ground_state": {"method": "r²SCAN", "program": "dft", "energy_above_hull_meV_per_atom": 15, "magnetic_order": "antiferromagnetic", "kind_of_order_is_decided_in_this_method": false}, "notes_on_the_results": {"notes": ["The cut breaks 19.1 Sc–Cu (2.72 to 2.75 Å), 15.3 Cu–Cu (2.58 Å), 15.3 Ti–Cu (2.64 Å), 3.8 Sc–Sc (3.20 Å) and 3.8 Ti–Ti (3.20 Å) bonds per nm², for the two new faces together.", "Another cut of this face gives 2.1 J/m², as the mean of its two sides.", "The remaining notes are on the crystal's structure and ground state.", "The magnetic order is undecided, since the lowest states are too close to rank with confidence."]}, "run_times": {"this_property": ["The learned potential PET-OMat, first guess at the structure, which DFT may not use (12 atoms): 8 s on 4 vCPUs (AMD EPYC).", "The learned potential PET-OMat, screening and relaxations of candidate slabs, 3 runs (at most 96 atoms): from 37 s (1 face) to 3.6 min (12 faces) on 16 vCPUs (AMD EPYC), summing to 6.5 min.", "r²SCAN relaxation in a fixed cell, 4 runs (spin-polarised, cell with vacuum, 4 steps): from 75 s (12 atoms, 144 k-points) to 13 min (48 atoms, 36 k-points) on 16 vCPUs (Intel Xeon), summing to 27 min.", "r²SCAN single point, 7 runs (spin-polarised): from 20 s (12 atoms, 1,156 k-points) to 15 min (48 atoms, 68 k-points, cell with vacuum) on 16 vCPUs (Intel Xeon), summing to 33 min.", "Together these used 18 vCPU-hours.", "These runs were for 4 cuts of its faces together."]}}